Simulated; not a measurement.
{"formula": "ScCo2Sb", "space_group": "Fm-3m", "property": "magnetic moments under pressure", "method": {"name": "r²SCAN, from cells of slightly less and more volume with the shape and atoms relaxed, at 0 K", "program": "dft", "known_error": "In our tests of r²SCAN on three strongly magnetic metals, the net moment's fall with pressure was within 12% of the measured one in two of them, but three times too small in YFe₂, and in 29 crystals whose d ln m/d ln V was 1 or more, another meta-GGA found no magnetic order in half, and typically differed by a factor of two in the rest."}, "notes": ["The values leave out spin–orbit coupling.", "The remaining notes are on the crystal's structure and ground state.", "r²SCAN puts the magnetic metals Cr, Fe and Co too low in energy beside many of their compounds, so one that has been made can seem unstable, most of all where that element is among its competing phases.", "r²SCAN can give a metal moments that are too large, or that the real one lacks, and can choose the wrong order."], "structure": {"cell": {"a": 6.182}, "sites": [["Sc", "4a", 0, 0, 0], ["Co", "8c", 0.25, 0.25, 0.25], ["Sb", "4b", 0.5, 0.5, 0.5]], "relaxed_in": "r²SCAN", "starting_structure": "a calculated one from the Alexandria database"}, "values": {"log_moment_slope_with_log_volume": 1.12, "hydrostatic_bulk_modulus_GPa": 147}, "ground_state": {"method": "r²SCAN", "program": "dft", "energy_above_hull_meV_per_atom": 144, "magnetic_order": "ferromagnetic"}, "notes_on_the_results": {"notes": ["With 2% less and more volume (steps of 0.02 in ln V), and the shape and atoms relaxed, in the same magnetic order, the pressure changes by +3.07 and −2.79 GPa, which is a bulk modulus of 147 GPa.", "The integral of the spin density's size, which is 0.81 μB per atom, changes by −2.21% when squeezed and by +2.27% when stretched, so d ln m/d ln V is 1.12. The net moment doesn't change."]}, "run_times": {"this_property": ["r²SCAN relaxation in a fixed cell, 3 runs (4 atoms, 15×15×15 k-mesh, spin-polarised, 1 step): 6 to 7 s each on 16 vCPUs (Intel Xeon), summing to 20 s."]}}